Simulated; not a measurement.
{"formula": "CuCrS2", "space_group": "R3m", "property": "surface energy and band edges", "of": {"face": "(1 0 -1 7)", "terminations": ["half a plane of S, with half a plane of CuCr at 0.41 Å, half a plane of S at 0.72 Å and S at 1.99 Å beneath it as cut", "half a plane of S, with half a plane of CuCr at 0.30 Å, half a plane of S at 0.71 Å and S at 1.98 Å beneath it as cut"]}, "method": {"name": "r²SCAN on a slab, with HSE06 for the band edges that are marked so", "program": "dft"}, "notes": ["The cut isn't flat, but goes round some atoms.", "The slab's two sides differ, so its energy and stress are their means, and any pair of numbers is in the order of the terminations.", "The slab is bare and stoichiometric. A learned potential (PET-OMat) chose its cut and starting positions, from which r²SCAN relaxed it, with its middle held.", "The remaining notes are on the crystal's structure and ground state.", "r²SCAN can choose the wrong magnetic order, or give one to a crystal that really has none."], "caution": "Some of these results are doubtful; see the notes after them.", "values": {"mean_surface_energy_J_per_m2": null, "ionisation_energy_eV": null, "electron_affinity_eV": null}, "structure": {"cell": {"a": 3.512, "c": 18.345}, "sites": [["Cu", "3a", 0, 0, 0], ["Cr", "3a", 0, 0, 0.1466], ["S", "3a", 0, 0, 0.4007], ["S", "3a", 0, 0, 0.8807]], "relaxed_in": "r²SCAN", "starting_structure": "a measured one from the Crystallography Open Database", "slab": {"atoms": 72, "thickness_A": 17.9, "surface_cell": {"a": 3.51, "b": 18.74, "gamma": 90.0}}}, "ground_state": {"method": "r²SCAN", "program": "dft", "energy_above_hull_meV_per_atom": 10, "magnetic_order": "antiferromagnetic"}, "notes_on_the_results": {"notes": ["The slab, or the cell that it's set against, may not have kept the crystal's state of spins and orbitals, since the slab has under a quarter of that cell's gap. So its figures are unreliable, and none is given as a value.", "The cut breaks 9.1 Cu–S (2.19 to 2.37 Å) and 6.1 Cr–S (2.38 to 2.50 Å) bonds per nm², besides 3.0 Cu–Cr (2.69 Å) contacts, for the two new faces together.", "The remaining notes are on the crystal's structure and ground state.", "Learned potentials relaxed some other structures of this formula and put them higher, and DFT didn't calculate them, so one may still be lower.", "Without a U, the gap in r²SCAN of a compound with moments on an open d shell can be several times too narrow."], "on_the_method": {"known_error": "None applies, since it gives no value."}}, "run_times": {"this_property": ["The learned potential PET-OMat, first guess at the structure, which DFT may not use (8 atoms): 8 s on 4 vCPUs (AMD EPYC).", "The learned potential PET-OMat, screening and relaxations of candidate slabs, 5 runs (at most 96 atoms): from 38 s (1 face) to 4.8 min (12 faces) on 16 vCPUs, summing to 10 min.", "r²SCAN single point, 26 runs (spin-polarised): from 17 s (8 atoms, 272 k-points) to 9.2 min (80 atoms, 45 k-points, cell with vacuum) on 16 vCPUs (AMD EPYC), summing to 71 min.", "r²SCAN single point, 4 runs (8 atoms, spin-polarised): from 27 s (224 k-points) to 37 s (300 k-points) on 4 vCPUs (AMD EPYC), summing to 2.1 min.", "r²SCAN relaxation in a fixed cell, 8 runs (spin-polarised, cell with vacuum): from 49 s (48 atoms, 8 k-points, 6 steps) to 7.2 min (72 atoms, 22 k-points, 7 steps) on 16 vCPUs (AMD EPYC), summing to 25 min.", "r²SCAN single point with band energies (72 atoms, 15 k-points, bands at 17 k-points, spin-polarised, cell with vacuum): 3.5 min on 16 vCPUs (AMD EPYC).", "r²SCAN single point with band energies, 2 runs (8 atoms, bands at 1 k-point, spin-polarised): 7 s (64 k-points) and 8 s (128 k-points) on 4 vCPUs (AMD EPYC).", "HSE06 single point with band energies (8 atoms, 64 k-points, bands at 4 k-points, spin-polarised): 29 s on 16 vCPUs (AMD EPYC).", "HSE06 single point, 3 runs (spin-polarised, cell with vacuum): from 5.9 min (48 atoms, 6 k-points) to 18 min (48 atoms, 12 k-points) on 16 vCPUs (AMD EPYC), summing to 38 min.", "Together these used 40 vCPU-hours.", "These runs were for 7 cuts of its faces together."]}}